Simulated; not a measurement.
{"material": "amorphous Ho₀.₆Ge₀.₄O₁.₇ on 4H-SiC", "family": "amorphous insulators on GaN and silicon carbide", "design": {"channel": "4H-SiC", "host": "Ho", "guest": "Ge", "share": 0.4, "nitrogen": 0}, "what": "one periodic stack of amorphous Ho₀.₆Ge₀.₄O₁.₇ and 4H-SiC(0001), with two interfaces", "formula": "Ho22C120Ge15H24O75Si120", "method": "Quenched from the melt with the learned potential PET-MAD, and partly relaxed in r²SCAN (our DFT code) with the channel's inner planes held. The barriers use this stack's line-up, HSE06 edges for the channel, and dielectric-dependent PBE0 edges for the vibrating glass. The channel is two mirrored halves, whose backs are capped with hydrogen and face each other across a gap.", "check_against_measurements": {"summary": "Barriers for holes were compared with 18 photoemission values from three groups, mostly of simple oxides on GaN. A change of insulator within one group's values was 0.63 eV off, against 1.03 eV for predicting no change, but among the metal oxides alone it was hardly better than predicting no change. Barriers for electrons failed the same check (1.6 eV off, no better than no change), and oxynitrides, the interface's own dipole and the other properties are unchecked.", "properties": {"barrier for holes": {"bar": "missed, with an error in a change of 0.63 eV, where 0.5 was allowed and predicting no change gives 1.03", "least_change_taken_as_resolved": "0.65 eV"}}, "failed": {"barrier for electrons": "an error in a change of 1.63 eV, against a bar of 0.50 and 1.60 for predicting no change"}}, "known_limit": "Against 12 measured cases on GaN and SiC, ten of this method's conduction edges were within about 0.8 eV, as often high as low. MgO's was about 3 eV too low, and that of an oxide of Al and Ti 1.5 eV too high. So a change in the barrier for electrons between insulators was no better than predicting none. Where our DFT code holds a lanthanide's 4f shell in the core, it uses pslibrary's PAW files with an added f projector. That projector was set by agreement with VASP, so a repeat in VASP isn't wholly independent.", "caveats": ["The learned potential treated Ho as Y. DFT has Ho with its 4f shell in the core, so the edges leave out any 4f levels.", "By our own rule, a cell is partly crystallised if its cations' strongest Bragg peak is over half a perfect crystal's. Glassy ones have 0.15 to 0.4 of it, and some lie between.", "The hybrid's gaps of these glasses can miss those of real films by about 2 eV either way. Silica's is 9.9 eV against a measured 8.9 (Afanas'ev and Stesmans, 2000), and MgO's barriers on GaN are 2.3 eV for holes and 0.1 for electrons, against a measured 1.2 and 2.8 (Supardan and colleagues, 2019)."], "quench_ps": 14.1, "partly_crystallised": false, "strongest_bragg_peak_of_the_cations": 0.251, "barriers_ev": {"electrons": 0.921, "holes": 1.597}, "r2scan_gap_at_one_k_point_ev": 0.015, "largest_force_left_ev_angstrom": 0.052, "structure_from_learned_potential": {"lattice_angstrom": [[9.228, 5.328, 0.0], [-9.228, 5.328, 0.0], [0.0, 0.0, 44.891]], "sites_fractional": [["Si", 1.0, 0.5047, 0.61], ["Si", 0.17, 0.8343, 0.6093], ["Si", 0.9976, 0.9934, 0.6117], ["Si", 0.1608, 0.3331, 0.6119], ["Si", 0.3327, 0.6662, 0.6103], ["Si", 0.3315, 0.1686, 0.6125], ["Si", 0.4971, 0.4977, 0.6114], ["Si", 0.6651, 0.8318, 0.6108], ["Si", 0.4971, 0.9988, 0.6105], ["Si", 0.667, 0.3332, 0.6117], ["Si", 0.8282, 0.6643, 0.6112], ["Si", 0.8335, 0.1675, 0.6097], ["C", 0.1686, 0.6685, 0.5955], ["C", 0.3335, 0.0029, 0.5966], ["C", 0.1638, 0.1652, 0.5975], ["C", 0.3304, 0.4987, 0.5971], ["C", 0.4993, 0.8336, 0.5964], ["C", 0.499, 0.3318, 0.5971], ["C", 0.6642, 0.6658, 0.5963], ["C", 0.8333, 0.9986, 0.5968], ["C", 0.6642, 0.1649, 0.5967], ["C", 0.8304, 0.4999, 0.5964], ["C", 0.9994, 0.8293, 0.5968], ["C", 0.9979, 0.3355, 0.5959], ["Si", 0.167, 0.6668, 0.5541], ["Si", 0.3336, 0.0011, 0.5546], ["Si", 0.1662, 0.1665, 0.5553], ["Si", 0.3326, 0.4995, 0.555], ["Si", 0.5, 0.8334, 0.5545], ["Si", 0.4998, 0.3329, 0.5551], ["Si", 0.6662, 0.6663, 0.5547], ["Si", 0.8336, 0.9997, 0.5548], ["Si", 0.6659, 0.1663, 0.5547], ["Si", 0.8323, 0.4999, 0.5547], ["Si", 0.9998, 0.8325, 0.5547], ["Si", 0.9998, 0.3337, 0.5545], ["C", 0.1667, 0.5, 0.5405], ["C", 0.3333, 0.8333, 0.5405], ["C", 0.1667, 1.0, 0.5405], ["C", 0.3333, 0.3333, 0.5405], ["C", 0.5, 0.6667, 0.5405], ["C", 0.5, 0.1667, 0.5405], ["C", 0.6667, 0.5, 0.5405], ["C", 0.8333, 0.8333, 0.5405], ["C", 0.6667, 1.0, 0.5405], ["C", 0.8333, 0.3333, 0.5405], ["C", 0.0, 0.6667, 0.5405], ["C", 0.0, 0.1667, 0.5405], ["Si", 0.1667, 0.5, 0.4983], ["Si", 0.3333, 0.8333, 0.4983], ["Si", 0.1667, 1.0, 0.4983], ["Si", 0.3333, 0.3333, 0.4983], ["Si", 0.5, 0.6667, 0.4983], ["Si", 0.5, 0.1667, 0.4983], ["Si", 0.6667, 0.5, 0.4983], ["Si", 0.8333, 0.8333, 0.4983], ["Si", 0.6667, 1.0, 0.4983], ["Si", 0.8333, 0.3333, 0.4983], ["Si", 0.0, 0.6667, 0.4983], ["Si", 0.0, 0.1667, 0.4983], ["C", 0.1667, 0.6667, 0.4842], ["C", 0.3333, 0.0, 0.4842], ["C", 0.1667, 0.1667, 0.4842], ["C", 0.3333, 0.5, 0.4842], ["C", 0.5, 0.8333, 0.4842], ["C", 0.5, 0.3333, 0.4842], ["C", 0.6667, 0.6667, 0.4842], ["C", 0.8333, 0.0, 0.4842], ["C", 0.6667, 0.1667, 0.4842], ["C", 0.8333, 0.5, 0.4842], ["C", 0.0, 0.8333, 0.4842], ["C", 0.0, 0.3333, 0.4842], ["Si", 0.1667, 0.6667, 0.4422], ["Si", 0.3333, 0.0, 0.4422], ["Si", 0.1667, 0.1667, 0.4422], ["Si", 0.3333, 0.5, 0.4422], ["Si", 0.5, 0.8333, 0.4422], ["Si", 0.5, 0.3333, 0.4422], ["Si", 0.6667, 0.6667, 0.4422], ["Si", 0.8333, 0.0, 0.4422], ["Si", 0.6667, 0.1667, 0.4422], ["Si", 0.8333, 0.5, 0.4422], ["Si", 0.0, 0.8333, 0.4422], ["Si", 0.0, 0.3333, 0.4422], ["C", 1.0, 0.5, 0.4283], ["C", 0.1667, 0.8333, 0.4283], ["C", 0.0, 0.0, 0.4283], ["C", 0.1667, 0.3333, 0.4283], ["C", 0.3333, 0.6667, 0.4283], ["C", 0.3333, 0.1667, 0.4283], ["C", 0.5, 0.5, 0.4283], ["C", 0.6667, 0.8333, 0.4283], ["C", 0.5, 1.0, 0.4283], ["C", 0.6667, 0.3333, 0.4283], ["C", 0.8333, 0.6667, 0.4283], ["C", 0.8333, 0.1667, 0.4283], ["Si", 1.0, 0.5, 0.3861], ["Si", 0.1667, 0.8333, 0.3861], ["Si", 0.0, 0.0, 0.3861], ["Si", 0.1667, 0.3333, 0.3861], ["Si", 0.3333, 0.6667, 0.3861], ["Si", 0.3333, 0.1667, 0.3861], ["Si", 0.5, 0.5, 0.3861], ["Si", 0.6667, 0.8333, 0.3861], ["Si", 0.5, 1.0, 0.3861], ["Si", 0.6667, 0.3333, 0.3861], ["Si", 0.8333, 0.6667, 0.3861], ["Si", 0.8333, 0.1667, 0.3861], ["C", 0.1667, 0.6667, 0.3721], ["C", 0.3333, 0.0, 0.3721], ["C", 0.1667, 0.1667, 0.3721], ["C", 0.3333, 0.5, 0.3721], ["C", 0.5, 0.8333, 0.3721], ["C", 0.5, 0.3333, 0.3721], ["C", 0.6667, 0.6667, 0.3721], ["C", 0.8333, 0.0, 0.3721], ["C", 0.6667, 0.1667, 0.3721], ["C", 0.8333, 0.5, 0.3721], ["C", 0.0, 0.8333, 0.3721], ["C", 0.0, 0.3333, 0.3721], ["H", 0.1667, 0.6667, 0.3482], ["H", 0.3333, 0.0, 0.3482], ["H", 0.1667, 0.1667, 0.3482], ["H", 0.3333, 0.5, 0.3482], ["H", 0.5, 0.8333, 0.3482], ["H", 0.5, 0.3333, 0.3482], ["H", 0.6667, 0.6667, 0.3482], ["H", 0.8333, 0.0, 0.3482], ["H", 0.6667, 0.1667, 0.3482], ["H", 0.8333, 0.5, 0.3482], ["H", 0.0, 0.8333, 0.3482], ["H", 0.0, 0.3333, 0.3482], ["Si", 0.9938, 0.4977, 0.999], ["Si", 0.1711, 0.8359, 0.9984], ["Si", 0.0029, 0.0027, 0.9988], ["Si", 0.1678, 0.3385, 0.998], ["Si", 0.3387, 0.6713, 0.0004], ["Si", 0.3373, 0.1693, 0.9991], ["Si", 0.5016, 0.5061, 0.9993], ["Si", 0.6659, 0.8336, 0.0001], ["Si", 0.5052, 0.004, 1.0], ["Si", 0.6684, 0.3354, 0.0009], ["Si", 0.8348, 0.6705, 0.0018], ["Si", 0.8367, 0.1731, 0.0004], ["C", 0.1657, 0.6657, 0.0125], ["C", 0.336, 0.0021, 0.0138], ["C", 0.1685, 0.17, 0.0128], ["C", 0.3348, 0.5028, 0.0141], ["C", 0.5027, 0.8366, 0.0148], ["C", 0.5014, 0.3379, 0.0135], ["C", 0.6673, 0.6692, 0.0146], ["C", 0.8347, 0.0015, 0.0131], ["C", 0.6688, 0.1695, 0.0151], ["C", 0.8342, 0.503, 0.0148], ["C", 0.0045, 0.8373, 0.0137], ["C", 0.0027, 0.3379, 0.0142], ["Si", 0.1662, 0.6661, 0.0553], ["Si", 0.3336, 0.0003, 0.0556], ["Si", 0.1669, 0.1674, 0.0552], ["Si", 0.3333, 0.5001, 0.0558], ["Si", 0.5005, 0.834, 0.0563], ["Si", 0.4998, 0.3341, 0.0557], ["Si", 0.6662, 0.6669, 0.0563], ["Si", 0.8336, 0.0002, 0.0556], ["Si", 0.6668, 0.1669, 0.0563], ["Si", 0.8337, 0.5003, 0.0563], ["Si", 0.0016, 0.8348, 0.0558], ["Si", 0.0009, 0.3346, 0.0558], ["C", 0.1667, 0.5, 0.07], ["C", 0.3333, 0.8333, 0.07], ["C", 0.1667, 1.0, 0.07], ["C", 0.3333, 0.3333, 0.07], ["C", 0.5, 0.6667, 0.07], ["C", 0.5, 0.1667, 0.07], ["C", 0.6667, 0.5, 0.07], ["C", 0.8333, 0.8333, 0.07], ["C", 0.6667, 1.0, 0.07], ["C", 0.8333, 0.3333, 0.07], ["C", 0.0, 0.6667, 0.07], ["C", 0.0, 0.1667, 0.07], ["Si", 0.1667, 0.5, 0.1122], ["Si", 0.3333, 0.8333, 0.1122], ["Si", 0.1667, 1.0, 0.1122], ["Si", 0.3333, 0.3333, 0.1122], ["Si", 0.5, 0.6667, 0.1122], ["Si", 0.5, 0.1667, 0.1122], ["Si", 0.6667, 0.5, 0.1122], ["Si", 0.8333, 0.8333, 0.1122], ["Si", 0.6667, 1.0, 0.1122], ["Si", 0.8333, 0.3333, 0.1122], ["Si", 0.0, 0.6667, 0.1122], ["Si", 0.0, 0.1667, 0.1122], ["C", 0.1667, 0.6667, 0.1262], ["C", 0.3333, 0.0, 0.1262], ["C", 0.1667, 0.1667, 0.1262], ["C", 0.3333, 0.5, 0.1262], ["C", 0.5, 0.8333, 0.1262], ["C", 0.5, 0.3333, 0.1262], ["C", 0.6667, 0.6667, 0.1262], ["C", 0.8333, 0.0, 0.1262], ["C", 0.6667, 0.1667, 0.1262], ["C", 0.8333, 0.5, 0.1262], ["C", 0.0, 0.8333, 0.1262], ["C", 0.0, 0.3333, 0.1262], ["Si", 0.1667, 0.6667, 0.1683], ["Si", 0.3333, 0.0, 0.1683], ["Si", 0.1667, 0.1667, 0.1683], ["Si", 0.3333, 0.5, 0.1683], ["Si", 0.5, 0.8333, 0.1683], ["Si", 0.5, 0.3333, 0.1683], ["Si", 0.6667, 0.6667, 0.1683], ["Si", 0.8333, 0.0, 0.1683], ["Si", 0.6667, 0.1667, 0.1683], ["Si", 0.8333, 0.5, 0.1683], ["Si", 0.0, 0.8333, 0.1683], ["Si", 0.0, 0.3333, 0.1683], ["C", 1.0, 0.5, 0.1822], ["C", 0.1667, 0.8333, 0.1822], ["C", 0.0, 0.0, 0.1822], ["C", 0.1667, 0.3333, 0.1822], ["C", 0.3333, 0.6667, 0.1822], ["C", 0.3333, 0.1667, 0.1822], ["C", 0.5, 0.5, 0.1822], ["C", 0.6667, 0.8333, 0.1822], ["C", 0.5, 1.0, 0.1822], ["C", 0.6667, 0.3333, 0.1822], ["C", 0.8333, 0.6667, 0.1822], ["C", 0.8333, 0.1667, 0.1822], ["Si", 1.0, 0.5, 0.2244], ["Si", 0.1667, 0.8333, 0.2244], ["Si", 0.0, 0.0, 0.2244], ["Si", 0.1667, 0.3333, 0.2244], ["Si", 0.3333, 0.6667, 0.2244], ["Si", 0.3333, 0.1667, 0.2244], ["Si", 0.5, 0.5, 0.2244], ["Si", 0.6667, 0.8333, 0.2244], ["Si", 0.5, 1.0, 0.2244], ["Si", 0.6667, 0.3333, 0.2244], ["Si", 0.8333, 0.6667, 0.2244], ["Si", 0.8333, 0.1667, 0.2244], ["C", 0.1667, 0.6667, 0.2384], ["C", 0.3333, 0.0, 0.2384], ["C", 0.1667, 0.1667, 0.2384], ["C", 0.3333, 0.5, 0.2384], ["C", 0.5, 0.8333, 0.2384], ["C", 0.5, 0.3333, 0.2384], ["C", 0.6667, 0.6667, 0.2384], ["C", 0.8333, 0.0, 0.2384], ["C", 0.6667, 0.1667, 0.2384], ["C", 0.8333, 0.5, 0.2384], ["C", 0.0, 0.8333, 0.2384], ["C", 0.0, 0.3333, 0.2384], ["H", 0.1667, 0.6667, 0.2622], ["H", 0.3333, 0.0, 0.2622], ["H", 0.1667, 0.1667, 0.2622], ["H", 0.3333, 0.5, 0.2622], ["H", 0.5, 0.8333, 0.2622], ["H", 0.5, 0.3333, 0.2622], ["H", 0.6667, 0.6667, 0.2622], ["H", 0.8333, 0.0, 0.2622], ["H", 0.6667, 0.1667, 0.2622], ["H", 0.8333, 0.5, 0.2622], ["H", 0.0, 0.8333, 0.2622], ["H", 0.0, 0.3333, 0.2622], ["O", 0.0862, 0.9864, 0.8536], ["O", 0.45, 0.4165, 0.8333], ["Ho", 0.3515, 0.9938, 0.9333], ["Ho", 0.879, 0.2366, 0.8059], ["Ge", 0.2205, 0.0326, 0.7385], ["O", 0.455, 0.3466, 0.8921], ["O", 0.625, 0.187, 0.8067], ["Ho", 0.102, 0.9914, 0.8003], ["Ho", 0.8207, 0.9277, 0.7457], ["O", 0.4611, 0.6402, 0.8605], ["O", 0.8208, 0.6701, 0.6476], ["O", 0.3466, 0.1714, 0.963], ["Ge", 0.7986, 0.3661, 0.9359], ["Ge", 0.3289, 0.4789, 0.8448], ["O", 0.8824, 0.5998, 0.868], ["Ho", 0.6193, 0.1368, 0.7495], ["O", 0.8311, 0.81, 0.7837], ["Ho", 0.3385, 0.3395, 0.9313], ["O", 0.6738, 0.1858, 0.7021], ["Ge", 0.5067, 0.687, 0.9372], ["O", 0.502, 0.5231, 0.9627], ["O", 0.7051, 0.4018, 0.755], ["O", 0.6922, 0.2042, 0.9166], ["O", 0.4486, 0.8778, 0.6975], ["O", 0.2924, 0.5371, 0.8094], ["Ho", 0.0534, 0.2712, 0.7437], ["O", 0.3341, 0.6772, 0.647], ["O", 0.3198, 0.1551, 0.8112], ["O", 0.907, 0.0371, 0.906], ["O", 0.008, 0.7479, 0.8157], ["O", 0.6841, 0.0394, 0.8525], ["Ge", 0.8231, 0.7024, 0.8136], ["O", 0.5689, 0.9054, 0.7537], ["O", 0.8385, 0.6817, 0.9662], ["O", 0.2974, 0.678, 0.7491], ["O", 0.9617, 0.8091, 0.9129], ["Ge", 0.4517, 0.6241, 0.7862], ["O", 0.6545, 0.6771, 0.9139], ["O", 0.6613, 0.8318, 0.7091], ["Ge", 0.4125, 0.4384, 0.725], ["O", 0.0731, 0.4399, 0.7129], ["O", 0.2475, 0.2953, 0.7155], ["O", 0.8247, 0.139, 0.7604], ["O", 0.3304, 0.1703, 0.6491], ["O", 0.2354, 0.7378, 0.8413], ["O", 0.084, 0.0764, 0.7542], ["Ho", 0.6302, 0.528, 0.8686], ["O", 0.1439, 0.3269, 0.6474], ["Ho", 0.5096, 0.2373, 0.6826], ["Ho", 0.171, 0.5868, 0.9305], ["O", 0.1508, 0.9829, 0.7021], ["O", 0.6555, 0.825, 0.9633], ["Ho", 0.8767, 0.9901, 0.8562], ["O", 0.3544, 0.6835, 0.9642], ["O", 0.0073, 0.6199, 0.7513], ["O", 0.176, 0.7238, 0.6955], ["O", 0.7583, 0.4945, 0.9176], ["O", 0.8428, 0.1884, 0.965], ["O", 0.7077, 0.519, 0.8143], ["O", 0.1734, 0.3501, 0.9622], ["Ge", 0.8842, 0.4376, 0.8692], ["O", 0.0434, 0.4029, 0.7793], ["O", 0.4126, 0.1563, 0.7352], ["Ho", 0.6402, 0.6501, 0.6787], ["O", 0.6733, 0.327, 0.6479], ["O", 0.4296, 0.6014, 0.7105], ["Ho", 0.6944, 0.0078, 0.6788], ["Ge", 0.3232, 0.8125, 0.6668], ["Ho", 0.1137, 0.6115, 0.8024], ["Ge", 0.7996, 0.6654, 0.9291], ["Ho", 0.3011, 0.1898, 0.8597], ["O", 0.1931, 0.3299, 0.8622], ["O", 0.1834, 0.8372, 0.9623], ["Ge", 0.1361, 0.6114, 0.7274], ["O", 0.7707, 0.7624, 0.8457], ["O", 0.2045, 0.0895, 0.9121], ["Ge", 0.4744, 0.7758, 0.7263], ["O", 0.8304, 0.169, 0.6457], ["O", 0.6742, 0.341, 0.9653], ["O", 0.9724, 0.4889, 0.9617], ["O", 0.8689, 0.5248, 0.6983], ["O", 0.0043, 0.5234, 0.6454], ["O", 0.4266, 0.4547, 0.7646], ["O", 0.5543, 0.4394, 0.7057], ["Ho", 0.7194, 0.0314, 0.9321], ["O", 0.5249, 0.8398, 0.9147], ["O", 0.4981, 0.497, 0.6469], ["Ho", 0.4256, 0.8209, 0.8699], ["Ho", 0.5191, 0.3352, 0.7936], ["O", 0.6947, 0.3224, 0.8618], ["Ge", 0.6011, 0.1453, 0.8463], ["Ho", 0.9998, 0.7657, 0.6802], ["O", 0.6614, 0.8306, 0.6471], ["Ho", 0.0916, 0.793, 0.8666], ["O", 0.9728, 0.4287, 0.8373], ["O", 0.9595, 0.0955, 0.8149], ["O", 0.4319, 0.0509, 0.864], ["Ho", 0.9002, 0.3576, 0.6776], ["O", 0.1873, 0.8384, 0.6465], ["O", 0.9955, 0.9716, 0.6476], ["Ge", 0.8267, 0.5541, 0.7343], ["O", 0.4824, 0.985, 0.6478], ["O", 0.2429, 0.7889, 0.9029], ["O", 0.9229, 0.1182, 0.7034], ["O", 0.9579, 0.4287, 0.9045], ["Ge", 0.0247, 0.9927, 0.9241], ["O", 0.8275, 0.7161, 0.7216], ["O", 0.2006, 0.9113, 0.7658], ["Ho", 0.1197, 0.1568, 0.6767], ["O", 0.5148, 0.0066, 0.9641], ["O", 0.3498, 0.5496, 0.9177], ["O", 0.9973, 0.0012, 0.9623]]}, "structure_after_r2scan": {"lattice_angstrom": [[9.228, 5.328, 0.0], [-9.228, 5.328, 0.0], [0.0, 0.0, 44.891]], "sites_fractional": [["Si", 0.0006, 0.5036, 0.6107], ["Si", 0.1704, 0.8332, 0.6099], ["Si", 0.9974, 0.9936, 0.6117], ["Si", 0.1607, 0.3317, 0.6125], ["Si", 0.3331, 0.6651, 0.6104], ["Si", 0.3329, 0.1682, 0.6129], ["Si", 0.4984, 0.4982, 0.6117], ["Si", 0.6656, 0.8307, 0.6111], ["Si", 0.4975, 0.9982, 0.6109], ["Si", 0.6676, 0.3329, 0.6119], ["Si", 0.8301, 0.6644, 0.6115], ["Si", 0.8328, 0.1661, 0.6098], ["C", 0.1675, 0.6664, 0.5958], ["C", 0.3329, 0.0013, 0.5968], ["C", 0.1638, 0.1641, 0.5977], ["C", 0.3292, 0.4966, 0.5973], ["C", 0.4989, 0.8321, 0.5965], ["C", 0.4984, 0.3309, 0.5972], ["C", 0.6644, 0.6643, 0.5964], ["C", 0.8321, 0.9971, 0.5967], ["C", 0.6631, 0.1635, 0.5966], ["C", 0.8305, 0.4986, 0.5965], ["C", 0.9997, 0.8285, 0.5969], ["C", 0.997, 0.3336, 0.5961], ["Si", 0.1672, 0.6669, 0.5543], ["Si", 0.3339, 0.0012, 0.5548], ["Si", 0.1668, 0.1668, 0.5554], ["Si", 0.3329, 0.4995, 0.5551], ["Si", 0.5004, 0.8337, 0.5547], ["Si", 0.5002, 0.3332, 0.5552], ["Si", 0.6668, 0.6666, 0.5548], ["Si", 0.8337, 0.9998, 0.5548], ["Si", 0.666, 0.1664, 0.5547], ["Si", 0.833, 0.5001, 0.5548], ["Si", 0.0003, 0.8327, 0.5548], ["Si", 0.0003, 0.334, 0.5546], ["C", 0.1667, 0.5, 0.5405], ["C", 0.3333, 0.8333, 0.5405], ["C", 0.1667, 1.0, 0.5405], ["C", 0.3333, 0.3333, 0.5405], ["C", 0.5, 0.6667, 0.5405], ["C", 0.5, 0.1667, 0.5405], ["C", 0.6667, 0.5, 0.5405], ["C", 0.8333, 0.8333, 0.5405], ["C", 0.6667, 1.0, 0.5405], ["C", 0.8333, 0.3333, 0.5405], ["C", 0.0, 0.6667, 0.5405], ["C", 0.0, 0.1667, 0.5405], ["Si", 0.1667, 0.5, 0.4983], ["Si", 0.3333, 0.8333, 0.4983], ["Si", 0.1667, 1.0, 0.4983], ["Si", 0.3333, 0.3333, 0.4983], ["Si", 0.5, 0.6667, 0.4983], ["Si", 0.5, 0.1667, 0.4983], ["Si", 0.6667, 0.5, 0.4983], ["Si", 0.8333, 0.8333, 0.4983], ["Si", 0.6667, 1.0, 0.4983], ["Si", 0.8333, 0.3333, 0.4983], ["Si", 0.0, 0.6667, 0.4983], ["Si", 0.0, 0.1667, 0.4983], ["C", 0.1667, 0.6667, 0.4842], ["C", 0.3333, 0.0, 0.4842], ["C", 0.1667, 0.1667, 0.4842], ["C", 0.3333, 0.5, 0.4842], ["C", 0.5, 0.8333, 0.4842], ["C", 0.5, 0.3333, 0.4842], ["C", 0.6667, 0.6667, 0.4842], ["C", 0.8333, 0.0, 0.4842], ["C", 0.6667, 0.1667, 0.4842], ["C", 0.8333, 0.5, 0.4842], ["C", 0.0, 0.8333, 0.4842], ["C", 0.0, 0.3333, 0.4842], ["Si", 0.1667, 0.6667, 0.4422], ["Si", 0.3333, 0.0, 0.4422], ["Si", 0.1667, 0.1667, 0.4422], ["Si", 0.3333, 0.5, 0.4422], ["Si", 0.5, 0.8333, 0.4422], ["Si", 0.5, 0.3333, 0.4422], ["Si", 0.6667, 0.6667, 0.4422], ["Si", 0.8333, 0.0, 0.4422], ["Si", 0.6667, 0.1667, 0.4422], ["Si", 0.8333, 0.5, 0.4422], ["Si", 0.0, 0.8333, 0.4422], ["Si", 0.0, 0.3333, 0.4422], ["C", 1.0, 0.5, 0.4283], ["C", 0.1667, 0.8333, 0.4283], ["C", 0.0, 0.0, 0.4283], ["C", 0.1667, 0.3333, 0.4283], ["C", 0.3333, 0.6667, 0.4283], ["C", 0.3333, 0.1667, 0.4283], ["C", 0.5, 0.5, 0.4283], ["C", 0.6667, 0.8333, 0.4283], ["C", 0.5, 1.0, 0.4283], ["C", 0.6667, 0.3333, 0.4283], ["C", 0.8333, 0.6667, 0.4283], ["C", 0.8333, 0.1667, 0.4283], ["Si", 1.0, 0.5, 0.3861], ["Si", 0.1667, 0.8333, 0.3861], ["Si", 0.0, 0.0, 0.3861], ["Si", 0.1667, 0.3333, 0.3861], ["Si", 0.3333, 0.6667, 0.3861], ["Si", 0.3333, 0.1667, 0.3861], ["Si", 0.5, 0.5, 0.3861], ["Si", 0.6667, 0.8333, 0.3861], ["Si", 0.5, 1.0, 0.3861], ["Si", 0.6667, 0.3333, 0.3861], ["Si", 0.8333, 0.6667, 0.3861], ["Si", 0.8333, 0.1667, 0.3861], ["C", 0.1667, 0.6667, 0.3721], ["C", 0.3333, 0.0, 0.3721], ["C", 0.1667, 0.1667, 0.3721], ["C", 0.3333, 0.5, 0.3721], ["C", 0.5, 0.8333, 0.3721], ["C", 0.5, 0.3333, 0.3721], ["C", 0.6667, 0.6667, 0.3721], ["C", 0.8333, 0.0, 0.3721], ["C", 0.6667, 0.1667, 0.3721], ["C", 0.8333, 0.5, 0.3721], ["C", 0.0, 0.8333, 0.3721], ["C", 0.0, 0.3333, 0.3721], ["H", 0.1667, 0.6667, 0.3482], ["H", 0.3333, 0.0, 0.3482], ["H", 0.1667, 0.1667, 0.3482], ["H", 0.3333, 0.5, 0.3482], ["H", 0.5, 0.8333, 0.3482], ["H", 0.5, 0.3333, 0.3482], ["H", 0.6667, 0.6667, 0.3482], ["H", 0.8333, 0.0, 0.3482], ["H", 0.6667, 0.1667, 0.3482], ["H", 0.8333, 0.5, 0.3482], ["H", 0.0, 0.8333, 0.3482], ["H", 0.0, 0.3333, 0.3482], ["Si", 0.9937, 0.4963, 0.9986], ["Si", 0.1694, 0.8347, 0.9988], ["Si", 0.0024, 0.0014, 0.9987], ["Si", 0.168, 0.3373, 0.9974], ["Si", 0.3377, 0.6703, 0.9999], ["Si", 0.3375, 0.1684, 0.9989], ["Si", 0.5014, 0.505, 0.9991], ["Si", 0.6657, 0.8327, 0.9998], ["Si", 0.5052, 0.0034, 0.9995], ["Si", 0.6689, 0.3347, 0.0004], ["Si", 0.8342, 0.6694, 0.0015], ["Si", 0.8363, 0.1701, 0.0002], ["C", 0.1647, 0.664, 0.0124], ["C", 0.3352, 0.0007, 0.0137], ["C", 0.1679, 0.1683, 0.0126], ["C", 0.3338, 0.5013, 0.0138], ["C", 0.5015, 0.8351, 0.0145], ["C", 0.501, 0.3364, 0.0133], ["C", 0.6666, 0.6677, 0.0144], ["C", 0.834, 0.9992, 0.0132], ["C", 0.6681, 0.1681, 0.0148], ["C", 0.8336, 0.5017, 0.0145], ["C", 0.0027, 0.8355, 0.0138], ["C", 0.0018, 0.3356, 0.0138], ["Si", 0.1662, 0.6659, 0.0552], ["Si", 0.3341, 0.0006, 0.0555], ["Si", 0.1672, 0.1675, 0.0551], ["Si", 0.3335, 0.5002, 0.0555], ["Si", 0.5007, 0.8341, 0.056], ["Si", 0.5003, 0.3343, 0.0555], ["Si", 0.6664, 0.667, 0.0561], ["Si", 0.8337, 0.9999, 0.0555], ["Si", 0.6671, 0.167, 0.0561], ["Si", 0.834, 0.5004, 0.0561], ["Si", 0.0014, 0.8347, 0.0557], ["Si", 0.0012, 0.3346, 0.0556], ["C", 0.1667, 0.5, 0.07], ["C", 0.3333, 0.8333, 0.07], ["C", 0.1667, 1.0, 0.07], ["C", 0.3333, 0.3333, 0.07], ["C", 0.5, 0.6667, 0.07], ["C", 0.5, 0.1667, 0.07], ["C", 0.6667, 0.5, 0.07], ["C", 0.8333, 0.8333, 0.07], ["C", 0.6667, 1.0, 0.07], ["C", 0.8333, 0.3333, 0.07], ["C", 0.0, 0.6667, 0.07], ["C", 0.0, 0.1667, 0.07], ["Si", 0.1667, 0.5, 0.1122], ["Si", 0.3333, 0.8333, 0.1122], ["Si", 0.1667, 1.0, 0.1122], ["Si", 0.3333, 0.3333, 0.1122], ["Si", 0.5, 0.6667, 0.1122], ["Si", 0.5, 0.1667, 0.1122], ["Si", 0.6667, 0.5, 0.1122], ["Si", 0.8333, 0.8333, 0.1122], ["Si", 0.6667, 1.0, 0.1122], ["Si", 0.8333, 0.3333, 0.1122], ["Si", 0.0, 0.6667, 0.1122], ["Si", 0.0, 0.1667, 0.1122], ["C", 0.1667, 0.6667, 0.1262], ["C", 0.3333, 0.0, 0.1262], ["C", 0.1667, 0.1667, 0.1262], ["C", 0.3333, 0.5, 0.1262], ["C", 0.5, 0.8333, 0.1262], ["C", 0.5, 0.3333, 0.1262], ["C", 0.6667, 0.6667, 0.1262], ["C", 0.8333, 0.0, 0.1262], ["C", 0.6667, 0.1667, 0.1262], ["C", 0.8333, 0.5, 0.1262], ["C", 0.0, 0.8333, 0.1262], ["C", 0.0, 0.3333, 0.1262], ["Si", 0.1667, 0.6667, 0.1683], ["Si", 0.3333, 0.0, 0.1683], ["Si", 0.1667, 0.1667, 0.1683], ["Si", 0.3333, 0.5, 0.1683], ["Si", 0.5, 0.8333, 0.1683], ["Si", 0.5, 0.3333, 0.1683], ["Si", 0.6667, 0.6667, 0.1683], ["Si", 0.8333, 0.0, 0.1683], ["Si", 0.6667, 0.1667, 0.1683], ["Si", 0.8333, 0.5, 0.1683], ["Si", 0.0, 0.8333, 0.1683], ["Si", 0.0, 0.3333, 0.1683], ["C", 1.0, 0.5, 0.1822], ["C", 0.1667, 0.8333, 0.1822], ["C", 0.0, 0.0, 0.1822], ["C", 0.1667, 0.3333, 0.1822], ["C", 0.3333, 0.6667, 0.1822], ["C", 0.3333, 0.1667, 0.1822], ["C", 0.5, 0.5, 0.1822], ["C", 0.6667, 0.8333, 0.1822], ["C", 0.5, 1.0, 0.1822], ["C", 0.6667, 0.3333, 0.1822], ["C", 0.8333, 0.6667, 0.1822], ["C", 0.8333, 0.1667, 0.1822], ["Si", 1.0, 0.5, 0.2244], ["Si", 0.1667, 0.8333, 0.2244], ["Si", 0.0, 0.0, 0.2244], ["Si", 0.1667, 0.3333, 0.2244], ["Si", 0.3333, 0.6667, 0.2244], ["Si", 0.3333, 0.1667, 0.2244], ["Si", 0.5, 0.5, 0.2244], ["Si", 0.6667, 0.8333, 0.2244], ["Si", 0.5, 1.0, 0.2244], ["Si", 0.6667, 0.3333, 0.2244], ["Si", 0.8333, 0.6667, 0.2244], ["Si", 0.8333, 0.1667, 0.2244], ["C", 0.1667, 0.6667, 0.2384], ["C", 0.3333, 0.0, 0.2384], ["C", 0.1667, 0.1667, 0.2384], ["C", 0.3333, 0.5, 0.2384], ["C", 0.5, 0.8333, 0.2384], ["C", 0.5, 0.3333, 0.2384], ["C", 0.6667, 0.6667, 0.2384], ["C", 0.8333, 0.0, 0.2384], ["C", 0.6667, 0.1667, 0.2384], ["C", 0.8333, 0.5, 0.2384], ["C", 0.0, 0.8333, 0.2384], ["C", 0.0, 0.3333, 0.2384], ["H", 0.1667, 0.6667, 0.2622], ["H", 0.3333, 0.0, 0.2622], ["H", 0.1667, 0.1667, 0.2622], ["H", 0.3333, 0.5, 0.2622], ["H", 0.5, 0.8333, 0.2622], ["H", 0.5, 0.3333, 0.2622], ["H", 0.6667, 0.6667, 0.2622], ["H", 0.8333, 0.0, 0.2622], ["H", 0.6667, 0.1667, 0.2622], ["H", 0.8333, 0.5, 0.2622], ["H", 0.0, 0.8333, 0.2622], ["H", 0.0, 0.3333, 0.2622], ["O", 0.1028, 0.984, 0.8533], ["O", 0.4512, 0.406, 0.8331], ["Ho", 0.3421, 0.9828, 0.9344], ["Ho", 0.8891, 0.2238, 0.8053], ["Ge", 0.2239, 0.0185, 0.737], ["O", 0.4576, 0.3463, 0.892], ["O", 0.6347, 0.1828, 0.8038], ["Ho", 0.1176, 0.9875, 0.7997], ["Ho", 0.8305, 0.9255, 0.7457], ["O", 0.4617, 0.6288, 0.8599], ["O", 0.8245, 0.6675, 0.6478], ["O", 0.3472, 0.1692, 0.9628], ["Ge", 0.7999, 0.3669, 0.9352], ["Ge", 0.3286, 0.4672, 0.8437], ["O", 0.8733, 0.5926, 0.8666], ["Ho", 0.631, 0.1339, 0.7492], ["O", 0.8404, 0.8087, 0.7827], ["Ho", 0.3418, 0.3359, 0.9313], ["O", 0.6849, 0.1809, 0.7019], ["Ge", 0.5049, 0.6839, 0.9371], ["O", 0.5001, 0.5194, 0.9624], ["O", 0.7095, 0.3927, 0.755], ["O", 0.7018, 0.2055, 0.9156], ["O", 0.4595, 0.8691, 0.6968], ["O", 0.2967, 0.5319, 0.8089], ["Ho", 0.0642, 0.2646, 0.7437], ["O", 0.3341, 0.6736, 0.647], ["O", 0.3354, 0.1481, 0.8114], ["O", 0.9098, 0.0367, 0.906], ["O", 0.0133, 0.7443, 0.8158], ["O", 0.7426, 0.0801, 0.8477], ["Ge", 0.8305, 0.7072, 0.8136], ["O", 0.5823, 0.9043, 0.7532], ["O", 0.8381, 0.6793, 0.9658], ["O", 0.3107, 0.6739, 0.7489], ["O", 0.9602, 0.8061, 0.9125], ["Ge", 0.453, 0.6113, 0.7846], ["O", 0.6517, 0.6734, 0.9137], ["O", 0.675, 0.8284, 0.7089], ["Ge", 0.4212, 0.4278, 0.7246], ["O", 0.0887, 0.4359, 0.7136], ["O", 0.2549, 0.2879, 0.7147], ["O", 0.8358, 0.1334, 0.7597], ["O", 0.3325, 0.1682, 0.6494], ["O", 0.2197, 0.7102, 0.8439], ["O", 0.0932, 0.0687, 0.7533], ["Ho", 0.6278, 0.5315, 0.8674], ["O", 0.1381, 0.3196, 0.648], ["Ho", 0.5154, 0.2242, 0.6825], ["Ho", 0.1677, 0.5747, 0.9298], ["O", 0.1435, 0.9659, 0.7013], ["O", 0.6541, 0.8231, 0.963], ["Ho", 0.9036, 0.0028, 0.8555], ["O", 0.3503, 0.6793, 0.9635], ["O", 0.0138, 0.6106, 0.7517], ["O", 0.1844, 0.7187, 0.6962], ["O", 0.7581, 0.4932, 0.9172], ["O", 0.8403, 0.1774, 0.9648], ["O", 0.705, 0.5261, 0.8139], ["O", 0.1745, 0.3475, 0.9616], ["Ge", 0.8761, 0.4305, 0.8675], ["O", 0.0529, 0.3959, 0.779], ["O", 0.416, 0.1368, 0.7315], ["Ho", 0.6455, 0.6445, 0.6789], ["O", 0.6713, 0.3251, 0.6477], ["O", 0.4452, 0.5956, 0.7113], ["Ho", 0.7033, 0.0034, 0.6792], ["Ge", 0.3283, 0.8105, 0.6672], ["Ho", 0.109, 0.5966, 0.8032], ["Ge", 0.7975, 0.6631, 0.9289], ["Ho", 0.3134, 0.1851, 0.8591], ["O", 0.1932, 0.3135, 0.8605], ["O", 0.1778, 0.8356, 0.9628], ["Ge", 0.1466, 0.6062, 0.7283], ["O", 0.7856, 0.7746, 0.8457], ["O", 0.206, 0.0853, 0.9124], ["Ge", 0.487, 0.7713, 0.7263], ["O", 0.8275, 0.1648, 0.6457], ["O", 0.6749, 0.3379, 0.9647], ["O", 0.9732, 0.4844, 0.9611], ["O", 0.8798, 0.511, 0.6989], ["O", 0.0032, 0.5171, 0.6462], ["O", 0.427, 0.4367, 0.7644], ["O", 0.561, 0.4284, 0.7045], ["Ho", 0.7194, 0.0285, 0.9311], ["O", 0.5233, 0.8358, 0.9145], ["O", 0.4981, 0.4982, 0.6471], ["Ho", 0.4087, 0.7988, 0.8713], ["Ho", 0.5321, 0.3324, 0.794], ["O", 0.6864, 0.3158, 0.8597], ["Ge", 0.6175, 0.1407, 0.8433], ["Ho", 0.0005, 0.7454, 0.6806], ["O", 0.6618, 0.8259, 0.6473], ["Ho", 0.084, 0.7808, 0.8667], ["O", 0.9637, 0.4203, 0.8354], ["O", 0.9831, 0.0932, 0.8127], ["O", 0.4523, 0.0281, 0.8608], ["Ho", 0.9184, 0.3479, 0.6786], ["O", 0.1882, 0.8333, 0.647], ["O", 0.9928, 0.9728, 0.6474], ["Ge", 0.833, 0.5436, 0.7343], ["O", 0.4833, 0.9849, 0.6484], ["O", 0.2378, 0.78, 0.9036], ["O", 0.9335, 0.1245, 0.7021], ["O", 0.9594, 0.4317, 0.9025], ["Ge", 0.0253, 0.9901, 0.9242], ["O", 0.8313, 0.7019, 0.7207], ["O", 0.2079, 0.9019, 0.765], ["Ho", 0.1265, 0.1492, 0.6766], ["O", 0.5123, 0.0044, 0.9635], ["O", 0.3482, 0.5448, 0.917], ["O", 0.9971, 0.9978, 0.9623]]}, "definitions": "The barrier for holes is the channel's valence edge less the insulator's, and that for electrons is the insulator's conduction edge less the channel's. By our own rule, the glass's valence edge passes over one filled level for every 20 anions, which in oxides usually puts it 0.2 to 0.7 eV under the highest, and with nitrogen can put it further. Its conduction edge passes over up to as many empty levels that are spread over fewer than ten atoms.", "run_times": ["r²SCAN and HSE06 on the channel's crystal in our DFT code (8 atoms): 8 s on 16 vCPUs (Intel Xeon).", "melt, quench and vibrations of the glass with PET-MAD, 6 runs (108 atoms): 1,065 to 2,475 s each on 4 vCPUs (AMD EPYC, Intel Xeon).", "r²SCAN relaxation of the glass in our DFT code, 6 runs (108 atoms): 215 to 814 s each on 16 vCPUs (Intel Xeon).", "levels of the glass in our DFT code, once with HSE06 and twice with dielectric-dependent PBE0, 6 runs (108 atoms): 336 to 1,143 s each on 16 vCPUs (AMD EPYC, Intel Xeon).", "melt and quench of the insulator on the channel with PET-MAD, 10 runs (280 atoms): 883 to 1,682 s each on 16 vCPUs (AMD EPYC, Intel Xeon).", "r²SCAN relaxation of the stack in our DFT code, 10 runs (376 atoms): 383 to 910 s each on 16 vCPUs (Intel Xeon)."]}